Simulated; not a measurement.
{"formula": "Ba2NiAuN", "space_group": "P4/mmm", "property": "electric field gradients and quadrupole couplings", "method": {"name": "r²SCAN", "program": "our DFT code", "known_error": "These runs use's own PAW data, which differ from the ground state's."}, "notes": ["The gradients are for atoms at rest. Vzz is the tensor's principal value of largest size. A coupling is the size of eQVzz/h, for the isotope's tabulated quadrupole moment Q (Stone, IAEA, INDC(NDS)-0833, 2021).", "Spin–orbit coupling is left out, which can move the gradients at and beside Au. In our tests it moved some heavy elements' by next to nothing, and Bi's in Bi₂Se₃ by over half."], "caution": "Some of these results are doubtful; see the notes after them.", "structure": {"cell": {"a": 5.756, "c": 3.569}, "sites": [["Ba", "2e", 0, 0.5, 0.5], ["Ni", "1a", 0, 0, 0], ["Au", "1c", 0.5, 0.5, 0], ["N", "1b", 0, 0, 0.5]], "relaxed_in": "r²SCAN", "starting_structure": "a calculated one from the Alexandria database"}, "values": {"sites": {"Ba": {"Vzz_1e21_V_per_m2": -24.2, "asymmetry": 0.61, "isotope": "137Ba", "quadrupole_coupling_size_MHz": 138, "highest_NQR_line_MHz": 73.2}, "Ni": {"Vzz_1e21_V_per_m2": -1.86, "asymmetry": 0.0, "isotope": "61Ni", "quadrupole_coupling_size_MHz": 7.3, "highest_NQR_line_MHz": 3.65}, "Au": {"Vzz_1e21_V_per_m2": -8.37, "asymmetry": 0.0, "Vzz_axis": "along c (towards a neighbouring Au)", "isotope": "197Au", "quadrupole_coupling_size_MHz": 111, "highest_NQR_line_MHz": 55.4}, "N": {"Vzz_1e21_V_per_m2": -2.32, "asymmetry": 0.0, "isotope": "14N", "quadrupole_coupling_size_MHz": 1.15, "highest_NQR_line_MHz": 0.859}}}, "ground_state": {"method": "r²SCAN", "program": "our DFT code", "energy_above_hull_meV_per_atom": 32, "magnetic_order": "none"}, "notes_on_the_results": {"notes": ["At Au, a coarser mesh of k-points changes the gradient by 8%.", "By Löwdin's projections in our DFT code, Au's d orbitals hold 9.72 electrons, and dxy + dx²−y² − (dxz + dyz)/2 − dz² is −0.01, with z along the axis of Vzz. These counts move charge from anions to cations, so they compare only between sites with like neighbours, and to about 0.03 electron. A positive imbalance makes Vzz more positive, but uneven p orbitals, which aren't counted, often outweigh it.", "The gradient at Au is less sure than the known error says. Those of linear gold(I) were 11 to 38% too small, and those of square-planar gold(III) up to 1.9 mm/s off, most of all where the measured one is near zero.", "The gradient at Ni is less sure than the known error says. In our repeats of gradients over 0.3 × 10²¹ V/m² that passed our other checks, our DFT code's and VASP's sizes differed by over a quarter at 17 of 48 sites of Ni, against 4% of the sites of most other elements.", "At Ba, Ni and N, a coarser mesh of k-points may change the gradient by up to a quarter, or by 0.04 × 10²¹ V/m² where it is small."]}, "run_times": {"this_property": ["Our DFT code, r²SCAN single point with electric field gradients (5 atoms, 3,136 k-points): 19 s on 4 vCPUs (Intel Xeon).", "Our DFT code, r²SCAN single point with electric field gradients on a coarser k-mesh as a check (5 atoms, 1,536 k-points): 16 s on 4 vCPUs (Intel Xeon).", "Our DFT code, r²SCAN single point (5 atoms, 720 k-points): 29 s on 4 vCPUs (Intel Xeon).", "Together these used 4.3 vCPU-minutes."]}}